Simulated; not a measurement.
{"formula": "TiIrP", "space_group": "Pnma", "property": "surface energy and work function", "of": {"face": "(0 0 1)", "termination": "Ti, with P at 0.35 Å beneath it as cut"}, "method": {"name": "r²SCAN on a slab", "program": "dft", "known_error": "In our r²SCAN tests, work functions were 0.2 eV too low on average and up to 0.7 (37 faces of 16 crystals), and five elements' mean surface energies within 21% of measurement; compounds' are untested."}, "notes": ["The surface stress is rough: in our test on one face of a metal, it went from 0.8 to 1.9 N/m with the mesh and the thickness.", "The cut breaks 25.8 Ti–Ir (2.84 to 2.90 Å), 17.2 Ti–P (2.72 Å), 8.6 Ir–P (2.32 Å) and 8.6 Ti–Ti (3.32 Å) bonds per nm², for the two new faces together.", "The slab is bare and stoichiometric. A learned potential (PET-OMat) chose its cut and starting positions, from which r²SCAN relaxed it. A reconstruction may have been missed, and no other thickness was tried.", "The values leave out spin–orbit coupling."], "structure": {"cell": {"a": 6.268, "b": 3.716, "c": 7.133}, "sites": [["Ti", "4c", 0.0265, 0.25, 0.1728], ["Ir", "4c", 0.1458, 0.25, 0.566], ["P", "4c", 0.2565, 0.25, 0.8769]], "relaxed_in": "r²SCAN", "starting_structure": "a calculated one, made by putting other elements into a structure from the Materials Project or the Crystallography Open Database and relaxing it with the learned potential PET-OMat", "slab": {"atoms": 24, "thickness_A": 14.3, "surface_cell": {"a": 3.72, "b": 6.27, "gamma": 90.0}}}, "values": {"surface_energy_J_per_m2": 2.27, "work_function_eV": 4.17, "tensile_surface_stress_averaged_over_directions_N_per_m": 3.8, "outer_atoms_move_out_from_slab_middle_A": {"Ti": -0.15}}, "ground_state": {"method": "r²SCAN", "program": "dft", "energy_above_hull_meV_per_atom": 0, "magnetic_order": "none"}, "notes_on_the_results": {"notes": ["Another cut of this face gives 2.28 J/m²."]}, "run_times": {"this_property": ["The learned potential PET-OMat, first guess at the structure, which DFT may not use (12 atoms): 12 s on 4 vCPUs (AMD EPYC).", "The learned potential PET-OMat, screening and relaxations of candidate slabs, 3 runs (at most 112 atoms): from 42 s (1 face) to 3.5 min (13 faces) on 16 vCPUs, summing to 5.0 min.", "r²SCAN relaxation in a fixed cell, 4 runs (cell with vacuum): from 38 s (24 atoms, 60 k-points, 5 steps) to 2.0 min (60 atoms, 24 k-points, 6 steps) on 16 vCPUs, summing to 4.7 min.", "r²SCAN single point, 7 runs: from 21 s (12 atoms, 1,350 k-points) to 2.7 min (60 atoms, 48 k-points, cell with vacuum) on 16 vCPUs (Intel Xeon), summing to 6.4 min.", "Together these used 4.3 vCPU-hours.", "These runs were for 4 cuts of its faces together."]}}